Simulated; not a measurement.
{"formula": "NaInW2O8", "space_group": "P2/c", "property": "spin–orbit splittings at the band edges", "method": {"name": "r²SCAN with spin–orbit coupling", "program": "dft", "known_error": "In our tests on 11 semiconductors with no atom heavier than tellurium, r²SCAN's split-off energies were typically 5% under the measured ones (in Carrier and Wei, arXiv:cond-mat/0403409), while its gaps are usually too narrow, and its spin splittings have had only one test against measurement (Sakano et al., arXiv:1205.3005)."}, "notes": ["The bands, and so the gap, were made self-consistent with spin–orbit coupling, with no atom moved.", "The crystal has an inversion, which with time reversal keeps every level twofold, so no band's spins are split.", "Coordinates of k are in the reciprocal axes of the conventional cell.", "The remaining notes are on the crystal's structure and ground state.", "In a wide-gap oxide of Ti, V, Nb, Ta, Mo or W, the gap in r²SCAN is typically 0 to 15% below the measured edge of absorption, by our tests."], "values": {"r²SCAN_gap_without_the_coupling_eV": 3.71, "r²SCAN_gap_with_the_coupling_eV": 3.69, "valence_top_at": "near k = (0.33, 0, −0.27)", "conduction_bottom_at": "near k = (0.24, 0.5, −0.2)", "valence_spin_splitting_meV": 0, "valence_spin_splitting_coefficient_α_eV_Å": 0, "conduction_spin_splitting_meV": 0, "conduction_spin_splitting_coefficient_α_eV_Å": 0}, "structure": {"cell": {"a": 10.077, "b": 5.835, "c": 5.037, "beta": 90.96}, "sites": [["Na", "2e", 0, 0.1829, 0.25], ["In", "2f", 0.5, 0.1859, 0.25], ["W", "4g", 0.2545, 0.3213, 0.7529], ["O", "4g", 0.1405, 0.1298, 0.621], ["O", "4g", 0.1652, 0.4063, 0.059], ["O", "4g", 0.3663, 0.3949, 0.4506], ["O", "4g", 0.3823, 0.1237, 0.8959]], "relaxed_in": "r²SCAN", "starting_structure": "a measured one from the Crystallography Open Database"}, "ground_state": {"method": "r²SCAN", "program": "dft", "energy_above_hull_meV_per_atom": 0, "magnetic_order": "none"}, "notes_on_the_results": {"notes": ["Without the coupling, neither edge is a threefold level that lies clear of the other bands, so no split-off energy is given."]}, "run_times": {"this_property": ["r²SCAN+SOC single point with band energies (24 atoms, 36 k-points, with a search for the band edges over many further k-points): 19 s on 16 vCPUs (AMD EPYC)."]}}